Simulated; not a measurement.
{"material": "amorphous Ge₁₅S₈₅", "nominal_atomic_percent": {"Ge": 15.0, "S": 85.0}, "how_its_cells_were_made": "A learned potential (a NEP) cooled 6 melts of about 100 atoms (starting temperature 1200 K) at 0.7 K/ps, under 0.3 GPa, and another, PET-MAD, annealed them. VASP, in r²SCAN+rVV10 without spin, then relaxed each glass's atoms and volume at 0 K. The melts were cooled under a load, which was chosen to bring six trial glasses near their measured densities. So fast a quench leaves more disorder than a real glass has, and the composition may really crystallise or unmix.", "cells": 6, "density": {"method": "The volume that VASP's r²SCAN+rVV10 gave after the learned potential's quench.", "known_error": "It was about 4% under the measured density in 32 chalcogenide glasses and films.", "g_per_cm3": 2.32}, "thermal_conductivity": {"method": "Calculated by the harmonic theory of Allen and Feldman, in r²SCAN+rVV10 without spin, by our plane-wave PAW DFT code. That relaxed each cell's atoms again at its volume, to 0.003 eV/Å, and found its force constants by perturbation theory, at 300 eV and Γ. They were interpolated to 4×4×4 wavevectors, with the long-ranged forces of the Born charges. Those forces are left out in cell 6, where the filled and empty levels at that k-point, which may be a defect's, lie within 0.5 eV, and the levels there are smeared by 0.05 eV. A mode's diffusivity sums its couplings to the others by the heat flux, and we gave that sum's delta function a Gaussian's standard deviation of 0.62 to 0.67 meV, which is four spacings of the lower half of the modes. The modes have Bose–Einstein statistics, and the structure is frozen at every temperature. Anharmonicity, the long free paths of sound waves, any electrons' heat and a film's interfaces are left out.", "known_error": "It usually reads low, and it failed its check on changes. For about 35 chalcogenide glasses and films at room temperature, it gave a median of about 0.75 of the measured value, and 0.6 to 1.15 for eight in ten. Most bulk selenides read about 0.7, as did Ge₂Sb₂Te₅, the best-measured film, while one laboratory's films and two Te-rich glasses mostly read high. It followed the changes among bulk Ge–Ga–Se glasses, but among like tellurides it did worse than assuming none. Other temperatures are unchecked, and many such glasses soften or crystallise below 600 K.", "numerical_tests": "In tests on about ten chalcogenide cells, another k-point moved the value at 300 K by up to 4%, and the recommended 500 eV by about 1% at most. Leaving out the Born charges' forces lowered it by 2 to 6%. VASP's force constants, with our own sum, gave 7% more in one cell. Twice the atoms moved GeSe₂'s by −1 ± 3%.", "cautions": ["Some of these results are doubtful; see the notes after them."], "at_300_k_w_per_m_k": 0.161, "its_standard_error_over_the_cells": 0.005, "by_cell_at_300_k_w_per_m_k": {"1": 0.141, "2": 0.17, "3": 0.172, "4": 0.155, "5": 0.166, "6": 0.163}, "thermal_diffusivity_at_300_k_mm2_per_s": 0.122, "by_temperature_w_per_m_k": {"100 K": 0.137, "150 K": 0.15, "200 K": 0.156, "250 K": 0.159, "300 K": 0.161, "400 K": 0.163, "500 K": 0.165, "600 K": 0.165}, "notes_on_the_results": {"cautions": ["In cells 4 and 6, some interpolated modes away from Γ are imaginary, and are left out."]}}, "minimum_thermal_conductivity": {"method": "Cahill and Pohl's formula, for comparison, with the speeds of sound from Voigt's averages of VASP's r²SCAN+rVV10 elastic constants. For those a learned potential proposed how the ions follow a strain.", "known_error": "It reads high. For about 35 chalcogenides, the value at 300 K was a median 1.3 times the measured one, and 1.1 to 2.1 for eight in ten. Such cells' Young's moduli average about 14% under the measured ones, so the speeds are probably a little low.", "longitudinal_and_transverse_speeds_km_per_s": [2.44, 1.32], "at_300_k_w_per_m_k": 0.31, "at_high_temperature_w_per_m_k": 0.31}, "thermodynamics": {"method": "Our harmonic sums over the same r²SCAN+rVV10 modes of our DFT code, at constant volume.", "known_error": "They weren't checked against measurements. They leave out anharmonicity, expansion, the glass transition and the configurational entropy.", "heat_capacity_j_per_g_k": {"100 K": 0.331, "150 K": 0.432, "200 K": 0.5, "250 K": 0.543, "300 K": 0.571, "400 K": 0.604, "500 K": 0.621, "600 K": 0.63}, "vibrational_entropy_at_300_k_j_per_k_and_mole_of_atoms": 31.6, "zero_point_energy_mev_per_atom": 43.3}, "vibrations": {"method": "Our sums over the same harmonic r²SCAN+rVV10 modes and Allen–Feldman diffusivities of our DFT code, with the cells pooled. A participation ratio is 1 where all atoms share a mode's energy equally.", "known_error": "They weren't checked against measurements. In four cells of various glasses, VASP's wavenumbers agreed within about 5 cm⁻¹ (root mean square). So small a cell describes the lowest band poorly, and overstates a localised mode's participation ratio.", "columns": ["per cent of the modes", "their mean diffusivity in mm²/s", "per cent of the conductivity at 300 K", "their mean participation ratio at Γ", "per cent of the infrared intensity at Γ, by the Born charges of cells 1, 2, 3, 4 and 5"], "by_wavenumber_per_cm": {"0 to 50": [10.6, 0.374, 37.1, 0.47, 0.1], "50 to 100": [16.3, 0.213, 32.3, 0.45, 0.8], "100 to 150": [13.0, 0.125, 14.9, 0.37, 3.1], "150 to 200": [11.1, 0.076, 7.5, 0.28, 6.4], "200 to 250": [7.9, 0.03, 2.0, 0.14, 2.9], "250 to 300": [3.1, 0.006, 0.2, 0.07, 1.0], "300 to 350": [5.7, 0.018, 0.8, 0.09, 11.2], "350 to 400": [12.3, 0.042, 3.7, 0.16, 54.9], "400 to 450": [9.4, 0.018, 1.2, 0.1, 15.2], "450 to 500": [8.6, 0.005, 0.3, 0.06, 3.7], "500 to 550": [1.9, 0.001, 0.0, 0.03, 0.7], "550 to 600": [0.1, 0.0, 0.0, 0.02, 0.1]}}, "dielectric_response": {"method": "Perturbation theory in r²SCAN+rVV10 by our DFT code, on one shifted k-point, with the ions' part from the harmonic modes at Γ. One soft mode can dominate that part in a cell, so these are medians over cells 1, 2, 3, 4 and 5.", "known_error": "These weren't checked against measurements, and defect levels in a quenched cell's gap can inflate them. In 99 chalcogenide cells the electronic constant was a median 6% above that of a method in VASP, and the static one 9%.", "electronic_dielectric_constant": 4.46, "static_dielectric_constant": 5.3, "mean_born_charges_e": {"Ge": 2.37, "S": -0.42}}, "run_times": ["r²SCAN+rVV10 relaxation, perturbation theory with a field and Allen–Feldman sums in our DFT code, 5 runs (100 atoms): 437 to 781 s each on 16 vCPUs (AMD EPYC).", "r²SCAN+rVV10 relaxation, perturbation theory and Allen–Feldman sums in our DFT code (100 atoms): 416 s on 16 vCPUs (AMD EPYC)."]}